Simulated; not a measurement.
{"material": "amorphous InGaZnO₄", "defect": "N in place of O", "method": "These results are calculated by density functional theory, in the hybrid HSE06 unless a key names another functional. The film is modelled by 6 periodic cells, with no surface, which were chosen from 8 for a low energy and a wide gap. First the learned potential PET-MAD-S 1.6 quenched them from the melt at about 60 K/ps, with springs to keep hot anions from pairing. r²SCAN then aged each by keeping whichever of over 100 local disturbances lowered it, and r²SCAN+rVV10 relaxed it to zero stress. Plain r²SCAN then relaxed its atoms once more. Each site is a random O atom of a cell. The film only relaxes about the defect, and isn't melted or annealed with it, so an impurity that was there during growth may be bonded otherwise. Our plane-wave PAW DFT code relaxed each charge at fixed volume and spin, first in r²SCAN (500 eV) from distorted starts and from the neighbouring charges' structures, and then in HSE06 (450 eV) from the best of those, at the k-point (¼, ¼, ¼), with Γ too for the band edges. Spin–orbit coupling and zero-point motion are left out. Charged cells have Kumagai and Oba's correction, and vertical levels that of Gake et al., both in our own code, with the film's dielectric constants from perturbation theory in r²SCAN, at Γ in one to three of its cells.", "known_error": "In our tests, mostly on vacancies, H and main-group guests in oxides and nitrides, a site's thermodynamic level in HSE06 moved by 0.05 eV in VASP at the same structures (root mean square), by 0.2 in a cell four times as large, and by 0.2 with 60% more starts, which moved a mean of six sites by 0.1. Most hardly moved, and a few by 1 eV or more. Those starts moved HSE06's vertical levels by 0.4 eV, and formation energies in both HSE06 and r²SCAN by 0.2, apart from two sites in Si₃N₄. Where we compared them, HSE06's gaps of such cells lay from about 1.5 eV under measured ones (SiO₂ and AlN) to about 1 over (Nb₂O₅), so whether a level near an edge is in a real film's gap isn't settled.", "check_against_measurements": "In HSE06, eleven vertical levels in amorphous oxides were 0.9 eV from measured absorption, photoemission and detrapping energies (root mean square), which misses our bar of 0.6, though an absorption also has the attraction that these leave out. The error in a change was 1.2 eV, against 2.1 for predicting none. HSE06's thermodynamic levels in two silicate glasses failed against redox potentials in melts: under 80% of pairs were in order, and changes were worse than predicting none. A melt compensates each charge and these cells don't, and the errors follow the defect's charge, by about 1 eV for each unit.", "definitions": "A level is the Fermi level at which two relaxed charges are equal in energy, whatever barrier lies between them. A vertical level keeps the atoms of its first charge, and has no attraction between electron and hole. Each method's edges are its own highest filled and lowest empty levels of the same cell with nothing added. They can be tail states, and they and the film's own traps can lie on the miscoordinated atoms that a fast quench leaves. U is the level at which a charge gains an electron less that at which it loses one. It is given only at sites where every carrier is on or beside the defect, so its mean needn't be the difference of the mean levels. A carrier counts as spread if under about half of it lies in a sphere of 15 atoms' volume. So small a cell can't hold a shallow, hydrogen-like state. A state with no unpaired electron is spin-restricted. Each method has its own state of each charge, which is the lowest that it found, except that one with a spread carrier has to be 0.7 eV lower to count, and one with a carrier trapped elsewhere 0.5 eV. Charges that weren't tried can be lower, as the film itself can trap further carriers. A bond is any contact within 0.45 Å of the covalent radii's sum that no third atom bridges at over 80°. Formation energies have the Fermi level at the method's own valence edge, and exchange atoms with N₂ molecules and O₂ molecules. They leave out what the glass itself gained, where undoing the defect shows a gain. An atom's spin or share is that in its Voronoi cell.", "charges_tried": ["+1", "0", "−1"], "site": "6 of 6", "place_angstrom": [1.3, 11.23, 3.43], "bonds_of_the_O_that_was_there_in_r2scan": "In at 2.10, Ga at 2.17, In at 2.20, Ga at 2.32 Å", "the_host_cells_atoms_by_number_of_bonds_in_r2scan": {"Ga": {"4": 10, "5": 4, "6": 1}, "In": {"5": 8, "6": 7}, "O": {"3": 29, "4": 31}, "Zn": {"3": 1, "4": 10, "5": 4}}, "structure_before_relaxing_made_from_the_r2scan_host": {"lattice_angstrom": [[10.852, 0.009, 0.116], [0.005, 11.096, 0.023], [0.115, 0.02, 10.898]], "positions_angstrom": {"Ga1": [1.98, 8.16, 0.97], "Ga2": [5.51, 4.21, 3.62], "Ga3": [10.78, 1.68, 2.45], "Ga4": [3.16, 4.22, 8.77], "Ga5": [2.85, 0.72, 4.8], "Ga6": [7.01, 8.14, 6.9], "Ga7": [9.15, 3.21, 10.74], "Ga8": [-0.01, 5.17, 2.72], "Ga9": [3.76, 7.09, 9.47], "Ga10": [5.55, 5.18, 7.57], "Ga11": [4.86, 7.73, 2.02], "Ga12": [4.9, 6.99, 5.09], "Ga13": [1.64, 10.48, 9.37], "Ga14": [3.97, 1.52, 7.95], "Ga15": [0.06, 2.41, 5.04], "In16": [0.74, 5.44, 10.12], "In17": [9.33, 0.13, 10.84], "In18": [3.83, 9.48, 6.91], "In19": [6.89, 8.58, 10.39], "In20": [1.81, 6.89, 6.87], "In21": [9.7, 8.4, 8.48], "In22": [9.42, 7.43, 0.89], "In23": [0.25, 2.29, 8.01], "In24": [10.63, 9.72, 3.07], "In25": [7.03, 9.74, 2.78], "In26": [8.84, 0.07, 5.67], "In27": [7.78, 1.88, 2.81], "In28": [2.65, 11.22, 1.82], "In29": [6.36, 1.34, 10.68], "In30": [6.59, 5.05, 0.94], "O31": [7.24, 0.03, 4.24], "O32": [2.4, 2.44, 8.46], "O33": [6.36, 2.83, 1.26], "O34": [9.89, 6.07, 4.13], "O35": [5.69, 9.21, 1.35], "O36": [6.45, 10.56, 9.72], "O37": [4.61, 5.48, 9.2], "O38": [4.25, 0.77, 0.54], "O39": [7.52, 0.29, 1.38], "O40": [4.84, 8.38, 10.06], "O41": [3.23, 7.75, 5.34], "O42": [2.32, 6.85, 10.66], "O43": [8.4, 1.73, 9.76], "O44": [2.53, 4.11, 10.57], "O45": [-0.14, 0.96, 6.41], "O46": [4.26, 1.05, 6.19], "O47": [8.71, 8.5, 2.8], "O48": [10.74, 3.49, 9.83], "O49": [7.59, 7.55, 8.59], "O50": [2.96, 8.03, 8.11], "O51": [9.97, 6.67, 9.68], "O52": [7.92, 4.44, 10.33], "O53": [2.38, 10.36, 5.8], "O54": [7.41, 1.24, 6.77], "O55": [4.79, 6.08, 1.21], "O56": [9.07, 9.21, 10.45], "O57": [1.63, 5.49, 5.31], "O58": [1.62, 2.02, 1.53], "O59": [10.26, 9.62, 5.09], "O60": [10.41, 0.04, 1.59], "O61": [4.02, 0.57, 3.37], "O62": [1.85, 5.41, 2.53], "O63": [0.33, 8.14, 1.71], "O64": [2.05, 2.44, 4.96], "O65": [2.31, 9.88, 11.06], "O66": [9.35, 2.55, 1.52], "O67": [4.03, 3.65, 2.54], "O68": [5.84, 9.59, 6.77], "O69": [3.09, 8.12, 2.42], "O70": [3.36, 10.88, 8.65], "O71": [6.24, 2.58, 4.07], "O72": [5.53, 6.85, 6.8], "O73": [7.85, 7.39, 5.49], "O74": [10.42, 3.55, 6.54], "O75": [10.58, 7.14, 6.85], "O76": [5.79, 7.75, 3.66], "O77": [4.19, 3.95, 7.16], "O78": [8.48, 9.68, 7.24], "O79": [10.24, 5.44, 1.14], "O80": [9.61, 1.44, 4.08], "O81": [7.25, 4.56, 7.67], "O82": [7.41, 6.98, 0.69], "O83": [0.5, 0.83, 9.68], "O84": [4.46, 5.23, 4.71], "O85": [0.61, 9.52, 8.22], "O86": [7.01, 5.08, 3.0], "O87": [1.76, 5.32, 8.25], "O88": [5.48, 2.07, 8.86], "O89": [0.21, 3.41, 3.37], "Zn90": [6.93, 10.81, 7.91], "Zn91": [4.45, 10.25, 10.31], "Zn92": [3.23, 5.01, 1.14], "Zn93": [7.74, 6.73, 3.68], "Zn94": [10.51, 5.32, 5.87], "Zn95": [1.59, 2.38, 10.54], "Zn96": [7.19, 2.69, 8.01], "Zn97": [9.67, 7.8, 5.23], "Zn98": [2.2, 3.36, 3.05], "Zn99": [2.99, 4.13, 5.66], "Zn100": [5.96, 1.13, 5.34], "Zn101": [0.63, 10.22, 6.4], "Zn102": [4.82, 1.91, 2.2], "Zn103": [8.26, 5.74, 8.96], "Zn104": [2.43, 6.71, 3.83], "N105": [1.3, 11.23, 3.43]}}, "gap_in_hse06_ev": 2.77, "gap_in_r2scan_ev": 1.54, "levels": [{"charges": "+1/0", "above_valence_edge_in_hse06_ev": 2.21, "below_conduction_edge_in_hse06_ev": 0.56, "above_valence_edge_in_r2scan_ev": 1.14}, {"charges": "0/−1", "above_valence_edge_in_hse06_ev": 2.3, "below_conduction_edge_in_hse06_ev": 0.47, "above_valence_edge_in_r2scan_ev": 1.43}], "vertical_levels": [{"from_charge": "0", "to_charge": "+1", "above_valence_edge_in_hse06_ev": 0.04, "below_conduction_edge_in_hse06_ev": 2.73}, {"from_charge": "−1", "to_charge": "0", "above_valence_edge_in_hse06_ev": 0.75, "below_conduction_edge_in_hse06_ev": 2.02}], "u_by_charge_in_hse06_ev": {"0": 0.09}, "states_in_hse06": [{"charge": "+1", "unpaired_electrons": 0, "carriers": "on or beside the defect", "lowest_of_the_charges_tried_at_fermi_levels": "below 2.21 eV", "formation_energy_in_hse06_ev": 2.27, "formation_energy_in_r2scan_ev": 3.3, "correction_included_in_hse06_ev": 0.12, "bonds_of_the_added_N": "O at 1.49, Ga at 2.13, In at 2.17, In at 2.17 Å", "new_bonds_between_anions": ["O58–N105 at 1.49 Å"], "other_minima": [{"uncorrected_energy_over_this_in_hse06_ev": 0.58, "unpaired_electrons": 2}], "unpaired_electrons_tried_in_either_method": [0, 2], "starts": {"HSE06": 2, "r²SCAN": 13}, "largest_force_ev_per_angstrom": 0.027, "relaxed_positions_of_atoms_that_moved_over_0.15_angstrom": {"Ga3": [10.55, 1.93, 2.53], "Ga4": [3.16, 4.13, 8.95], "Ga5": [3.03, 0.79, 4.63], "Ga15": [0.19, 2.4, 5.25], "In18": [3.77, 9.43, 6.76], "In19": [6.9, 8.59, 10.22], "In20": [1.77, 6.83, 7.01], "In23": [0.35, 2.29, 8.22], "In24": [11.1, 10.01, 3.02], "In25": [7.17, 9.78, 2.68], "In27": [7.56, 1.88, 2.65], "In28": [3.6, 10.45, 1.99], "O31": [7.43, 0.12, 4.09], "O33": [6.21, 2.8, 1.14], "O35": [5.45, 9.41, 1.6], "O36": [6.32, 10.51, 9.6], "O38": [3.99, 0.84, 0.39], "O39": [7.41, 0.28, 1.22], "O40": [4.84, 8.3, 10.23], "O44": [2.55, 3.82, 10.76], "O45": [-0.03, 0.98, 6.61], "O47": [8.59, 8.34, 2.77], "O48": [10.59, 3.56, 9.83], "O53": [2.44, 10.35, 5.48], "O57": [1.66, 5.43, 5.46], "O58": [1.6, 1.54, 2.08], "O59": [10.4, 9.69, 4.93], "O60": [10.07, 0.24, 1.84], "O61": [4.52, 0.65, 3.42], "O62": [1.84, 5.6, 2.57], "O63": [0.28, 8.39, 1.6], "O65": [2.43, 9.73, 10.84], "O66": [9.16, 2.75, 1.6], "O69": [3.08, 8.33, 2.31], "O70": [3.32, 10.86, 8.43], "O71": [6.41, 2.71, 4.13], "O74": [10.55, 3.58, 6.68], "O77": [4.19, 3.88, 7.3], "O79": [10.24, 5.61, 1.17], "O80": [9.91, 1.47, 4.26], "O82": [7.3, 7.11, 0.65], "O83": [0.65, 0.79, 9.88], "O87": [1.81, 5.28, 8.42], "O88": [5.54, 1.98, 8.75], "Zn91": [4.36, 10.16, 9.99], "Zn95": [2.31, 1.84, 10.82], "Zn96": [7.16, 2.69, 7.78], "Zn97": [9.7, 7.89, 5.1], "Zn98": [2.18, 3.45, 3.21], "Zn99": [3.03, 4.1, 5.8], "Zn100": [5.99, 1.1, 5.14], "Zn101": [0.75, 10.29, 6.33], "Zn102": [4.59, 2.01, 1.96], "Zn104": [2.36, 6.65, 4.02], "N105": [1.9, 11.42, 2.92]}}, {"charge": "0", "unpaired_electrons": 1, "carriers": "on or beside the defect", "lowest_of_the_charges_tried_at_fermi_levels": "above 2.21 eV and below 2.30 eV", "formation_energy_in_hse06_ev": 4.48, "formation_energy_in_r2scan_ev": 4.45, "bonds_of_the_added_N": "Ga at 2.07, In at 2.11, In at 2.13 Å", "atoms_with_most_spin": [{"atom": "N105", "spin": 0.91}], "unpaired_electrons_tried_in_either_method": [1], "starts": {"HSE06": 1, "r²SCAN": 11}, "largest_force_ev_per_angstrom": 0.029, "relaxed_positions_of_atoms_that_moved_over_0.15_angstrom": {"Ga3": [10.64, 1.92, 2.45], "In24": [10.91, 9.87, 3.03], "In28": [3.57, 10.43, 2.1], "O31": [7.35, 0.08, 4.15], "O35": [5.43, 9.39, 1.65], "O40": [4.85, 8.33, 10.25], "O58": [1.5, 2.11, 1.72], "O60": [10.26, 0.2, 1.74], "O61": [4.44, 0.7, 3.52], "O63": [0.29, 8.26, 1.62], "O65": [2.4, 9.78, 10.94], "O66": [9.18, 2.72, 1.59], "O71": [6.45, 2.72, 4.19], "O80": [9.78, 1.45, 4.14], "O82": [7.3, 7.1, 0.71], "O89": [0.12, 3.56, 3.48], "Zn91": [4.39, 10.23, 10.15], "Zn95": [1.63, 2.27, 10.72], "Zn96": [7.08, 2.69, 7.83], "Zn100": [5.92, 1.12, 5.16], "Zn102": [4.56, 2.01, 1.98], "N105": [1.88, 10.9, 3.28]}}, {"charge": "−1", "unpaired_electrons": 0, "lowest_of_the_charges_tried_at_fermi_levels": "above 2.30 eV", "formation_energy_in_hse06_ev": 6.79, "formation_energy_in_r2scan_ev": 5.88, "correction_included_in_hse06_ev": 0.12, "bonds_of_the_added_N": "Ga at 2.02, Ga at 2.08, In at 2.11, In at 2.15 Å", "unpaired_electrons_tried_in_either_method": [0], "starts": {"HSE06": 1, "r²SCAN": 9}, "largest_force_ev_per_angstrom": 0.046, "relaxed_positions_of_atoms_that_moved_over_0.15_angstrom": {"Ga5": [2.71, 0.67, 4.72], "In24": [10.77, 9.75, 3.1]}}]}